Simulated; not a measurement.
{"formula": "KP4N7", "space_group": "Pnma", "property": "Bader charges", "method": {"name": "r²SCAN, with Bader's analysis of the density", "program": "our DFT code", "known_error": "In our tests on over 100 crystals, our DFT code's and VASP's mean charges of an element differed by 0.01 e in the median, and by about 0.3 e at most, in perchlorates, where our DFT code's match a calculation with all the electrons."}, "notes": ["Sites are numbered by element in the order of the structure's list, and are given only where an element's atoms differ by 0.05 e or more.", "A Bader charge is not an oxidation state: in a salt it's usually smaller, and in an alloy it also counts how the atoms share the space.", "Our own script averages the atoms' charges, and gives any maximum of the density on a bond between two like atoms of a non-metal or metalloid to those atoms.", "The remaining notes are on the crystal's structure and ground state.", "The gap in r²SCAN is typically 20 to 30% too narrow, by our tests."], "values": {"mean_charges_e": {"K": 0.87, "P": 3.65, "N": -2.21}, "charges_of_unlike_sites_e": {"P1": 3.68, "P2": 3.63}, "mean_basin_volumes_Å3": {"K": 18.9, "P": 3.4, "N": 15.6}}, "structure": {"cell": {"a": 9.86, "b": 12.261, "c": 4.674}, "sites": [["K", "4c", 0.1522, 0.25, 0.238], ["P", "8d", 0.0883, 0.6307, 0.212], ["P", "8d", 0.1564, 0.0005, 0.7193], ["N", "4c", 0.3664, 0.25, 0.797], ["N", "8d", 0.0617, 0.1035, 0.6807], ["N", "8d", 0.1118, 0.6065, 0.8795], ["N", "8d", 0.199, 0.5424, 0.3821]], "relaxed_in": "r²SCAN", "starting_structure": "a calculated one from the Materials Project"}, "ground_state": {"method": "r²SCAN", "program": "our DFT code", "energy_above_hull_meV_per_atom": 0, "magnetic_order": "none"}, "run_times": {"this_property": ["Our DFT code, r²SCAN single point with Bader charges (48 atoms, 72 k-points): 40 s on 16 vCPUs (AMD EPYC)."]}}